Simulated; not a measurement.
{"formula": "W8Fe", "space_group": "I4/mmm", "property": "relaxed structure and formation energy", "method": {"name": "r²SCAN", "program": "dft", "known_error": "On magnetic metals in our tests, it missed measured formation enthalpies by 0.08 eV per atom and volumes by 2% on average. Its competing phases and elements may have used any of our builds. Put on one zero, their energies agreed within 0.13 meV per atom in nine of ten, but about one magnetic run in fifty ended in another state."}, "notes": ["A learned potential took the relaxation's first steps, and DFT finished it. No distortion of lower symmetry was looked for, except any that an order of spins or orbitals brings, so the crystal may be unstable against one.", "The values with spin–orbit coupling rest on a further run, with no atom moved and the spins started along c. All the others leave it out.", "The hull is built from a list of measured and predicted phases of these elements, in the same method. Most of those were relaxed by a learned potential and then loosely by DFT, which in a few left the potential's cell as it was.", "In our tests the cohesive energies of 22 transition metals missed by 0.4 eV per atom on average, and a compound carries its elements' errors in proportion.", "The states at the Fermi level are averaged over about 0.1 eV.", "A label such as W1 counts that element's sites, in the structure's order.", "The formation energy is relative to bcc W and ferromagnetic bcc Fe.", "Our list of phases has no other structure of this formula, so none was compared.", "r²SCAN puts the magnetic metals Cr, Fe and Co too low in energy beside many of their compounds, so one that has been made can seem unstable, most of all where that element is among its competing phases. In our tests, the formation energies of CoSb, Co₂P, Zr₂Co, HfCo₂, FeGe, FeSi and Cr₃Si lay about 0.1 to 0.2 eV per atom above measured ones, but those of Pt's alloys with Cr or Fe (CrPt₃, FePt, FePt₃ and Fe₃Pt) lay about as far below.", "r²SCAN can give a metal moments that are too large, or that the real one lacks, and can choose the wrong order."], "structure": {"cell": {"a": 9.413, "c": 3.154}, "sites": [["W", "8h", 0.3353, 0.3353, 0], ["W", "8i", 0.3308, 0, 0], ["Fe", "2a", 0, 0, 0]], "relaxed_in": "r²SCAN", "before_relaxation": {"source": "a calculated one from the Alexandria database", "space_group": "I4/mmm", "cell": {"a": 9.455, "c": 3.173}, "sites": [["W", "8h", 0.336, 0.336, 0], ["W", "8i", 0.3309, 0, 0], ["Fe", "2a", 0, 0, 0]]}}, "values": {"formation_energy_eV_per_atom": 0.092, "energy_above_hull_meV_per_atom": 92, "cohesive_energy_eV_per_atom": 7.51, "band_gap_eV": 0.0, "states_at_fermi_level_per_eV_per_atom": 0.33, "unenhanced_sommerfeld_coefficient_mJ_per_K2_per_mol_of_atoms": 0.78, "density_g_per_cm3": 18.14, "volume_Å3_per_atom": 15.53, "magnetic_order": "antiferromagnetic", "kind_of_order_is_decided_in_this_method": true, "net_moment_μB_per_formula_unit": 0.0, "formation_energy_with_spin_orbit_eV_per_atom": 0.097, "band_gap_with_spin_orbit_eV": 0.0, "states_at_fermi_level_with_spin_orbit_per_eV_per_atom": 0.33, "dimensions_of_bonding": 3, "is_polar": false, "nearest_neighbours_Å": {"W–Fe": 2.7, "W–W": 2.71}, "neighbours": {"W1": "2 Fe at 2.70 Å and 12 W (6 at 2.71 to 2.76 and 6 at 3.10 to 3.16 Å)", "W2": "13 W (8 at 2.71 to 2.75 and 5 at 3.15 to 3.19 Å) and 1 Fe at 3.11 Å", "Fe": "12 W (8 at 2.70 and 4 at 3.11 Å) and 2 Fe at 3.15 Å"}, "lowest_mixture_of_other_formulas": [{"formula": "W", "share_of_atoms": 0.889}, {"formula": "Fe", "share_of_atoms": 0.111}], "energy_above_that_mixture_meV_per_atom": 92}, "run_times": {"relaxation_and_ground_state": ["The learned potential PET-OMat, first guess at the structure, which DFT may not use (9 atoms): 11 s on 4 vCPUs (AMD EPYC).", "r²SCAN single point, 6 runs (9 atoms): from 8 s (81 k-points, spin-polarised) to 48 s (648 k-points, spin-polarised) on 4 vCPUs (Intel Xeon), summing to 2.1 min.", "r²SCAN single point, 6 runs (spin-polarised): from 19 s (18 atoms, 160 k-points, light settings) to 97 s (36 atoms, 96 k-points, light settings) on 16 vCPUs (Intel Xeon), summing to 4.2 min.", "r²SCAN relaxation, 4 runs (spin-polarised): from 22 s (9 atoms, 648 k-points, 3 steps) to 30 s (18 atoms, 144 k-points, 5 steps) on 16 vCPUs (Intel Xeon), summing to 1.8 min.", "r²SCAN single point with band energies (18 atoms, 324 k-points, bands at 108 k-points, spin-polarised): 48 s on 16 vCPUs (Intel Xeon).", "r²SCAN single point with density of states (18 atoms, 81 k-points, 648-point k-mesh for the density of states, spin-polarised): 28 s on 16 vCPUs (Intel Xeon).", "r²SCAN+SOC single point with density of states (18 atoms, 81 k-points, 648-point k-mesh for the density of states): 1.8 min on 16 vCPUs (Intel Xeon).", "Together these used 2.6 vCPU-hours."]}}